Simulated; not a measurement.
{"material": "amorphous Si₀.₈La₀.₂O₁.₁₆N₀.₅ on Si", "family": "amorphous insulators on silicon, germanium and other cubic channels", "design": {"channel": "Si", "host": "Si", "guest": "La", "share": 0.2, "nitrogen": 0.3}, "what": "one cell of amorphous Si₀.₈La₀.₂O₁.₁₆N₀.₅", "formula": "La9N21O50Si34", "method": "Quenched from the melt with the learned potential PET-MAD, which also gave the vibrations, and relaxed with its cell in r²SCAN (our DFT code). The gap with vibrations is from one snapshot, so its difference from the gap at rest is noisy. A gap is at Γ. It passes over one filled level for every 20 anions, and up to as many empty ones that are spread over fewer than ten atoms. The optical permittivity is from r²SCAN in VASP.", "check_against_measurements": {"summary": "This method failed its check, against internal photoemission from one group on 12 channels and photoemission from seven groups on silicon. Between channels, a change in the insulator's conduction edge over the channel's valence edge was 0.68 eV off (root mean square), where 0.5 was allowed and predicting no change gives 0.70. A change of insulator was 0.69 eV off for electrons, against 0.64, and 0.87 for holes, against 0.92. Without silica, both were about twice as far off as predicting no change. Against internal photoemission, the conduction edges of insulators other than silica lay 0.5 eV too low on silicon, on average, and 0.5 eV too high on germanium. Barriers for holes were 0.7 eV too high on average, and Al₂O₃'s and HfO₂'s on silicon 0.9 to 2.3 eV too high. Nine of the alloy channels weren't compared, SiGe among them. The channel's gap, which the barrier for electrons subtracts, is unchecked, as are the density, the permittivity and the bonds.", "properties": {}}, "caveats": ["By our own rule, a cell is partly crystallised if its cations' strongest Bragg peak is over half a perfect crystal's. Glassy ones have 0.15 to 0.4 of it, and some lie between.", "The hybrid's gaps of these glasses can miss those of real films by about 2 eV either way. Silica's is 9.9 eV against a measured 8.9 (Afanas'ev and Stesmans, 2000)."], "quench_ps": 14.1, "partly_crystallised": false, "density_g_cm3": 3.525, "optical_permittivity_zz": 3.116, "gap_ev": {"r2scan": 3.943, "hse06": 4.806, "dielectric_dependent_pbe0": 6.17, "dielectric_dependent_pbe0_with_vibrations": 5.894}, "cations": {"La": {"anions_around": 6.556, "median_bond_angstrom": 2.547}, "Si": {"anions_around": 4.0, "median_bond_angstrom": 1.674}}, "largest_force_left_ev_angstrom": 0.023, "structure_from_learned_potential": {"lattice_angstrom": [[11.608, 0.0, 0.0], [0.0, 11.608, 0.0], [0.0, 0.0, 11.608]], "sites_fractional": [["La", 0.5697, 0.5222, 0.8388], ["O", 0.7837, 0.8729, 0.2515], ["O", 0.5528, 0.6008, 0.5397], ["O", 0.8298, 0.196, 0.9162], ["N", 0.6113, 0.7446, 0.353], ["O", 0.6356, 0.0636, 0.2544], ["La", 0.1568, 0.4066, 0.9799], ["La", 0.2589, 0.5561, 0.4349], ["N", 0.1832, 0.5516, 0.6396], ["Si", 0.9335, 0.8443, 0.2508], ["N", 0.5029, 0.3133, 0.7968], ["O", 0.976, 0.391, 0.0769], ["Si", 0.5039, 0.2671, 0.9338], ["Si", 0.0685, 0.4733, 0.6013], ["O", 0.3879, 0.0344, 0.1229], ["O", 0.1068, 0.1114, 0.6635], ["O", 0.4004, 0.8268, 0.8911], ["Si", 0.3625, 0.9895, 0.2525], ["O", 0.0758, 0.8161, 0.9456], ["O", 0.01, 0.9167, 0.5861], ["Si", 0.0419, 0.8205, 0.4877], ["La", 0.8751, 0.3094, 0.7482], ["N", 0.768, 0.2827, 0.1322], ["O", 0.2071, 0.6589, 0.2813], ["La", 0.849, 0.8628, 0.8611], ["Si", 0.0537, 0.3988, 0.3303], ["O", 0.7237, 0.2471, 0.6534], ["N", 0.8875, 0.7008, 0.2789], ["O", 0.0795, 0.5968, 0.0382], ["N", 0.5781, 0.8221, 0.5916], ["O", 0.4617, 0.1634, 0.4969], ["N", 0.9784, 0.1672, 0.0891], ["O", 0.2952, 0.4444, 0.112], ["O", 0.6141, 0.3831, 0.4638], ["Si", 0.2882, 0.3353, 0.2066], ["Si", 0.275, 0.7536, 0.2112], ["O", 0.8839, 0.0987, 0.6435], ["N", 0.1933, 0.3778, 0.307], ["O", 0.3965, 0.6346, 0.7525], ["Si", 0.5157, 0.4711, 0.4945], ["Si", 0.1796, 0.2241, 0.6234], ["O", 0.7941, 0.6646, 0.6782], ["Si", 0.2931, 0.1164, 0.0479], ["N", 0.9777, 0.0136, 0.9127], ["N", 0.2301, 0.646, 0.8755], ["N", 0.9574, 0.2886, 0.2981], ["Si", 0.7406, 0.1822, 0.0312], ["La", 0.5205, 0.967, 0.9308], ["O", 0.7951, 0.1821, 0.4467], ["O", 0.9184, 0.6524, 0.8722], ["La", 0.5757, 0.2271, 0.3466], ["Si", 0.1489, 0.7029, 0.983], ["Si", 0.3891, 0.3462, 0.718], ["Si", 0.3403, 0.1129, 0.4637], ["O", 0.0395, 0.2553, 0.8726], ["Si", 0.5259, 0.8066, 0.2451], ["N", 0.9714, 0.696, 0.5014], ["O", 0.4254, 0.4223, 0.6013], ["Si", 0.9142, 0.1683, 0.3698], ["Si", 0.8717, 0.6145, 0.5705], ["Si", 0.8595, 0.5784, 0.7758], ["O", 0.3174, 0.977, 0.5014], ["Si", 0.0054, 0.0561, 0.5865], ["O", 0.8204, 0.5606, 0.4504], ["O", 0.8139, 0.7831, 0.0386], ["O", 0.9812, 0.5108, 0.266], ["O", 0.0854, 0.3317, 0.6293], ["N", 0.6024, 0.8587, 0.122], ["O", 0.008, 0.115, 0.4598], ["N", 0.7746, 0.0369, 0.0741], ["N", 0.6844, 0.6411, 0.1604], ["O", 0.4422, 0.6085, 0.9735], ["N", 0.1969, 0.0252, 0.005], ["N", 0.9916, 0.921, 0.1369], ["O", 0.0065, 0.878, 0.3649], ["O", 0.2391, 0.7576, 0.0774], ["Si", 0.9131, 0.2879, 0.1508], ["N", 0.9373, 0.5117, 0.664], ["Si", 0.6946, 0.9692, 0.1783], ["Si", 0.2668, 0.5681, 0.7534], ["Si", 0.6357, 0.9281, 0.656], ["O", 0.3352, 0.1058, 0.3222], ["O", 0.2431, 0.2309, 0.1172], ["O", 0.8865, 0.0707, 0.275], ["Si", 0.9136, 0.0465, 0.138], ["O", 0.4238, 0.317, 0.2366], ["O", 0.4388, 0.5008, 0.3805], ["O", 0.2312, 0.1942, 0.4983], ["O", 0.1806, 0.7957, 0.4917], ["O", 0.6441, 0.7021, 0.9243], ["O", 0.3916, 0.1766, 0.9578], ["O", 0.2918, 0.2468, 0.7007], ["Si", 0.2953, 0.8555, 0.4365], ["Si", 0.9711, 0.1548, 0.9417], ["O", 0.5303, 0.3855, 0.0049], ["N", 0.0433, 0.4821, 0.4556], ["Si", 0.9458, 0.5936, 0.3798], ["N", 0.2675, 0.881, 0.2883], ["Si", 0.3735, 0.6937, 0.887], ["O", 0.4188, 0.7227, 0.2051], ["Si", 0.5392, 0.7342, 0.4909], ["Si", 0.7615, 0.1404, 0.5786], ["Si", 0.0782, 0.9489, 0.0004], ["La", 0.8867, 0.5738, 0.0788], ["N", 0.6654, 0.9462, 0.7933], ["O", 0.3964, 0.7553, 0.456], ["O", 0.3063, 0.4378, 0.7994], ["O", 0.6785, 0.0306, 0.5682], ["La", 0.4847, 0.5074, 0.1589], ["O", 0.4771, 0.9243, 0.3015], ["O", 0.6101, 0.1758, 0.9731], ["Si", 0.7368, 0.7206, 0.2745], ["Si", 0.6805, 0.7415, 0.0512], ["O", 0.778, 0.4786, 0.8295]]}, "structure_after_r2scan": {"lattice_angstrom": [[11.674, -0.02, 0.04], [-0.02, 11.556, 0.178], [0.04, 0.178, 11.524]], "sites_fractional": [["La", 0.5689, 0.5339, 0.8299], ["O", 0.7842, 0.8737, 0.2535], ["O", 0.5543, 0.5946, 0.5433], ["O", 0.8276, 0.2008, 0.9159], ["N", 0.6111, 0.7455, 0.3568], ["O", 0.6364, 0.0621, 0.257], ["La", 0.1536, 0.4112, 0.9799], ["La", 0.2608, 0.5475, 0.4337], ["N", 0.1784, 0.5525, 0.6378], ["Si", 0.9343, 0.8462, 0.2532], ["N", 0.5022, 0.3237, 0.7944], ["O", 0.9734, 0.3966, 0.0763], ["Si", 0.5054, 0.2747, 0.933], ["Si", 0.0672, 0.4709, 0.6017], ["O", 0.3876, 0.0373, 0.1225], ["O", 0.1096, 0.1062, 0.6686], ["O", 0.4005, 0.8333, 0.8794], ["Si", 0.3627, 0.99, 0.2536], ["O", 0.0758, 0.8225, 0.9446], ["O", 0.0156, 0.9113, 0.5898], ["Si", 0.043, 0.8169, 0.4894], ["La", 0.8624, 0.3071, 0.7407], ["N", 0.7667, 0.2838, 0.1335], ["O", 0.21, 0.6564, 0.2793], ["La", 0.8571, 0.8682, 0.8558], ["Si", 0.0536, 0.3987, 0.3295], ["O", 0.7171, 0.2239, 0.655], ["N", 0.8884, 0.7025, 0.2818], ["O", 0.0816, 0.6011, 0.0386], ["N", 0.5695, 0.8123, 0.6009], ["O", 0.466, 0.1502, 0.4996], ["N", 0.9772, 0.1726, 0.0878], ["O", 0.2954, 0.444, 0.1088], ["O", 0.61, 0.3786, 0.4676], ["Si", 0.2882, 0.3346, 0.2074], ["Si", 0.277, 0.755, 0.2095], ["O", 0.8875, 0.0876, 0.6473], ["N", 0.1924, 0.3765, 0.3072], ["O", 0.3909, 0.6409, 0.743], ["Si", 0.5137, 0.4692, 0.4927], ["Si", 0.182, 0.2213, 0.6284], ["O", 0.7922, 0.6618, 0.6778], ["Si", 0.2933, 0.1206, 0.0472], ["N", 0.979, 0.0217, 0.9123], ["N", 0.2269, 0.6547, 0.8695], ["N", 0.9573, 0.2888, 0.298], ["Si", 0.7391, 0.186, 0.0327], ["La", 0.5194, 0.9716, 0.9255], ["O", 0.8002, 0.1762, 0.4494], ["O", 0.9185, 0.6522, 0.8705], ["La", 0.5776, 0.2247, 0.3485], ["Si", 0.1506, 0.7087, 0.9813], ["Si", 0.3845, 0.351, 0.7197], ["Si", 0.3428, 0.1058, 0.4674], ["O", 0.0329, 0.2675, 0.8677], ["Si", 0.5265, 0.8082, 0.2468], ["N", 0.9693, 0.6939, 0.5017], ["O", 0.4135, 0.4224, 0.5941], ["Si", 0.9183, 0.1651, 0.3709], ["Si", 0.8697, 0.6121, 0.5708], ["Si", 0.8592, 0.5757, 0.7777], ["O", 0.315, 0.9691, 0.5046], ["Si", 0.0105, 0.0516, 0.5903], ["O", 0.8202, 0.557, 0.4518], ["O", 0.8127, 0.7897, 0.0338], ["O", 0.9804, 0.5123, 0.2648], ["O", 0.0873, 0.3279, 0.6267], ["N", 0.6041, 0.8613, 0.1223], ["O", 0.0131, 0.1136, 0.4622], ["N", 0.7758, 0.0412, 0.0758], ["N", 0.6878, 0.6436, 0.1658], ["O", 0.4374, 0.6132, 0.9647], ["N", 0.1983, 0.0305, 0.002], ["N", 0.9921, 0.9236, 0.1364], ["O", 0.0078, 0.8788, 0.3663], ["O", 0.2415, 0.7621, 0.0744], ["Si", 0.9105, 0.291, 0.1509], ["N", 0.9365, 0.5083, 0.6662], ["Si", 0.695, 0.9706, 0.1791], ["Si", 0.2623, 0.5734, 0.7498], ["Si", 0.6366, 0.916, 0.6572], ["O", 0.3359, 0.1042, 0.3249], ["O", 0.2424, 0.2303, 0.1204], ["O", 0.8902, 0.0688, 0.2771], ["Si", 0.9142, 0.0491, 0.138], ["O", 0.4228, 0.3181, 0.2394], ["O", 0.4441, 0.5066, 0.3752], ["O", 0.2387, 0.1907, 0.505], ["O", 0.1798, 0.788, 0.4915], ["O", 0.6451, 0.6944, 0.9317], ["O", 0.3918, 0.1863, 0.9586], ["O", 0.2899, 0.2474, 0.7095], ["Si", 0.2949, 0.8494, 0.4377], ["Si", 0.9695, 0.1629, 0.9399], ["O", 0.5339, 0.3911, 0.0033], ["N", 0.042, 0.4811, 0.4547], ["Si", 0.947, 0.5917, 0.3803], ["N", 0.2685, 0.8795, 0.2885], ["Si", 0.37, 0.7001, 0.8767], ["O", 0.4202, 0.7261, 0.2033], ["Si", 0.537, 0.7298, 0.4943], ["Si", 0.7655, 0.1237, 0.5796], ["Si", 0.0793, 0.9549, 0.9993], ["La", 0.8883, 0.5804, 0.0797], ["N", 0.6671, 0.9409, 0.7935], ["O", 0.3956, 0.7495, 0.4583], ["O", 0.3018, 0.4421, 0.7996], ["O", 0.6922, 0.0082, 0.5613], ["La", 0.4832, 0.5118, 0.153], ["O", 0.4764, 0.9242, 0.3028], ["O", 0.6095, 0.1807, 0.9733], ["Si", 0.7379, 0.7204, 0.2799], ["Si", 0.6818, 0.7441, 0.0538], ["O", 0.7746, 0.4762, 0.8307]]}, "run_times": ["r²SCAN and HSE06 on the channel's crystal in our DFT code (8 atoms): 26 s on 16 vCPUs (Intel Xeon).", "melt, quench and vibrations of the glass with PET-MAD, 6 runs (114 atoms): 2,198 to 2,307 s each on 4 vCPUs (AMD EPYC).", "r²SCAN relaxation of the glass in our DFT code, 6 runs (114 atoms): 199 to 964 s each on 16 vCPUs (AMD EPYC, Intel Xeon).", "levels of the glass in our DFT code, once with HSE06 and twice with dielectric-dependent PBE0, 6 runs (114 atoms): 216 to 518 s each on 16 vCPUs (AMD EPYC, Intel Xeon).", "melt and quench of the insulator on the channel with PET-MAD, 10 runs (232 atoms): 568 to 1,410 s each on 16 vCPUs (AMD EPYC, Intel Xeon).", "r²SCAN relaxation of the stack in our DFT code, 10 runs (232 atoms): 103 to 299 s each on 16 vCPUs (AMD EPYC, Intel Xeon)."]}